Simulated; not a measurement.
{"formula": "Ca2ZnSi", "space_group": "P2_1/m", "property": "orbital make-up of the electronic states", "method": {"name": "r²SCAN, with Löwdin's projections of the states", "program": "our DFT code", "known_error": "In our tests on 61 crystals, our DFT code and VASP agreed within 0.05 eV on a centre and 1 point on a share nine times in ten, but another choice of orbitals often changes a share by 10 to 60% of itself, and typically moves a centre by 0.1 eV, or by 0.3 for an early metal's d and 0.7 for a metal's p."}, "notes": ["Our DFT code projects the states on free atoms' orbitals, made orthogonal by Löwdin's method, and our own script averages over energy, so counts and shares are approximate.", "A shell's centre is the mean energy of the middle 80% of its filled states, over all its element's atoms, and its marks are the means around their 10% and 90% points. Its count includes its share of the bonds, so a formally empty shell has one too.", "In our tests against measurement (in arXiv:1505.05245 and arXiv:2007.11150), r²SCAN put the d states of Zn and Cd 1.6 to 3.2 eV too high.", "Energies are from the Fermi level, and states are counted down to −17 eV. A shell may have gaps between its marks, so its centre is a mean and needn't be a level. Weight in a distant band can pull a mark far out, and the centre too.", "Densities of states are of both spins, and are converged to about 5%, except beside narrow peaks and in dips. Those at the Fermi level are averaged over about 0.1 eV, so beside a steep edge they take in its tail.", "The rest of the states lies in shells that aren't named, such as most elements' outer s, or in no orbital, as between the atoms. Most metals' empty p shells aren't projected on, so their neighbours' counts and shares take in part of that weight.", "The empty d shell of Ca is projected on for the shares, and not for the counts.", "The d shell of Ca is wide enough to take in part of the neighbours' states, so its weight at the Fermi level can be too high."], "caution": "The crystal's structure or ground state is in some doubt; see the notes after the results.", "values": {"filled_shells": {"Zn 3d": {"electrons_per_atom": 10.0, "centre_eV": -7.42, "lower_mark_eV": -7.6, "upper_mark_eV": -7.2}, "Si 3p": {"electrons_per_atom": 4.4, "centre_eV": -1.84, "lower_mark_eV": -4.2, "upper_mark_eV": -0.7}}, "states_at_the_fermi_level_per_eV_per_atom": 0.12, "mean_states_per_eV_per_atom_in_ranges_from_the_fermi_level": {"−1.5 to 0 eV": 0.56, "−0.3 to 0 eV": 0.2, "0 to 0.3 eV": 0.15, "0 to 1.5 eV": 0.58}, "shares_at_the_fermi_level_percent": {"Ca 3d": 53, "Si 3p": 23, "the rest": 23}, "states_at_the_fermi_level_per_eV_per_atom_of_its_element": {"Ca 3d": 0.12, "Zn 3d": 0.002, "Si 3p": 0.11}}, "structure": {"cell": {"a": 6.077, "b": 4.239, "c": 8.151, "beta": 109.82}, "sites": [["Ca", "2e", 0.2032, 0.25, 0.4217], ["Ca", "2e", 0.218, 0.25, 0.933], ["Zn", "2e", 0.619, 0.25, 0.7757], ["Si", "2e", 0.6378, 0.25, 0.2861]], "relaxed_in": "r²SCAN", "starting_structure": "a calculated one from the Alexandria database"}, "ground_state": {"method": "r²SCAN", "program": "our DFT code", "energy_above_hull_meV_per_atom": 27, "magnetic_order": "none"}, "notes_on_the_results": {"notes": ["Within 1.5 eV of the Fermi level the density of states, per eV and atom and averaged over about 0.1 eV, is highest (0.89) at −1.10 eV. It stays above half of that from −1.93 to −0.48 eV, which reaches beyond those 1.5 eV. Within 1.5 eV of the Fermi level it is lowest (0.085) at +0.10 eV.", "The remaining notes are on the crystal's structure and ground state.", "The ground state's bands, in r²SCAN, touch or overlap only slightly, and that functional can close a real gap."]}, "run_times": {"this_property": ["Our DFT code, r²SCAN single point with density of states, 2 runs (8 atoms, 270 k-points, 1,728-point k-mesh for the density of states): 30 to 31 s each on 16 vCPUs (AMD EPYC).", "Of these, the runs added for the analysis of the shells (methods run: r²SCAN) used 8.0 vCPU-minutes.", "Of these, the runs added for the analysis of the Fermi level (methods run: r²SCAN) used 8.3 vCPU-minutes.", "A calculation may also rest on runs that weren't added for it."]}}